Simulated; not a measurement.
{"formula": "CoMn2Br6", "space_group": "C2/m", "property": "relaxed structure and formation energy", "method": {"name": "r²SCAN+U+rVV10 (U = 2.3 eV on Co and 1.7 eV on Mn)", "program": "dft", "known_error": "On oxides and halides with a U in our tests, it missed measured formation enthalpies by 0.03 eV per atom and volumes by 2% on average. Its competing phases and elements may have used any of our builds. Put on one zero, their energies agreed within 0.13 meV per atom in nine of ten, but about one magnetic run in fifty ended in another state."}, "notes": ["A learned potential took the relaxation's first steps, and DFT finished it. No distortion of lower symmetry was looked for, except any that an order of spins or orbitals brings, so the crystal may be unstable against one.", "The hull is built from a list of measured and predicted phases of these elements, in the same method. Most of those were relaxed by a learned potential and then loosely by DFT, which in a few left the potential's cell as it was.", "The energies of the metals with a U, and of O₂, F₂ and Cl₂, each have a shift that is fitted to measured formation enthalpies.", "A label such as Br1 counts that element's sites, in the structure's order.", "The formation energy is relative to Co's fitted energy, Mn's fitted energy and solid Br₂.", "Our list of phases has no other structure of this formula, so none was compared.", "Its gap is called direct or indirect in the zone of the magnetic cell, which is twice as large as the crystal's primitive cell and folds its bands.", "In our tests on five chlorides and bromides, the gap in r²SCAN with a U was up to 1.5 eV too narrow.", "r²SCAN+U+rVV10 can choose the wrong magnetic order, or give one to a crystal that really has none."], "caution": "Some of these results are doubtful; see the notes after them.", "values": {"formation_energy_eV_per_atom": -1.006, "energy_above_hull_meV_per_atom": 60, "band_gap_eV": 2.22, "gap_is_direct": true, "least_direct_gap_eV": 2.22, "density_g_per_cm3": 4.56, "volume_Å3_per_atom": 26.2, "magnetic_order": "antiferromagnetic", "kind_of_order_is_decided_in_this_method": true, "net_moment_μB_per_formula_unit": 0.0, "dimensions_of_bonding": 3, "is_polar": false, "nearest_neighbours_Å": {"Co–Br": 2.54, "Mn–Br": 2.62}, "neighbours": {"Co": "6 Br (2 at 2.54 and 4 at 2.65 Å) [CoBr₆ octahedron]", "Mn": "6 Br (2 at 2.62, 2 at 2.71 and 2 at 2.72 Å) [MnBr₆ octahedron, angles 86 to 94°]", "Br1": "1 Co at 2.54 Å and 2 Mn at 2.71 Å", "Br2": "2 Mn at 2.62 and 2.72 Å and 1 Co at 2.65 Å"}, "shortest_distances_of_other_pairs_Å": {"Co–Mn": 3.8, "Mn–Mn": 3.82}, "lowest_mixture_of_other_formulas": [{"formula": "MnBr2", "space_group": "P-3m1", "share_of_atoms": 0.667, "formation_energy_eV_per_atom": -1.259, "structure_is_from": "the Materials Project"}, {"formula": "CoBr2", "space_group": "P-3m1", "share_of_atoms": 0.333, "formation_energy_eV_per_atom": -0.679, "structure_is_from": "the Materials Project"}], "energy_above_that_mixture_meV_per_atom": 60}, "structure": {"cell": {"a": 6.731, "b": 11.372, "c": 6.567, "beta": 110.21}, "sites": [["Co", "2a", 0, 0, 0], ["Mn", "4h", 0, 0.1679, 0.5], ["Br", "4i", 0.235, 0, 0.7685], ["Br", "8j", 0.2379, 0.1635, 0.2573]], "relaxed_in": "r²SCAN+U+rVV10 (U = 2.3 eV on Co and 1.7 eV on Mn)", "before_relaxation": {"source": "a calculated one from the Alexandria database", "space_group": "C2/c", "cell": {"a": 14.286, "b": 14.7, "c": 6.908, "beta": 114.78}, "sites": [["Co", "4e", 0, 0.2141, 0.25], ["Mn", "8f", 0.2261, 0.4183, 0.3987], ["Br", "8f", 0.0935, 0.1201, 0.5572], ["Br", "8f", 0.11, 0.3021, 0.1371], ["Br", "8f", 0.1911, 0.4255, 0.7257]]}}, "notes_on_the_results": {"notes": ["The crystal's relaxation moved far from the starting structure.", "The crystal's relaxation began in space group C2/c with 18 atoms in the primitive cell, and ended within 0.03 Å of the higher symmetry of space group C2/m.", "Through its 6 Br, Co shares edges with 4 Mn, and corners with 4 Mn. Through its 6 Br, Mn shares edges with 2 Co and 3 Mn, and corners with 2 Co.", "Occupations of the d shells' natural orbitals, out of 1 for each spin, with U = 2.3 eV on Co and 1.7 eV on Mn: Co, majority 1.00 × 5 and minority 1.00, 0.99, 0.17, 0.13, 0.03; Mn, majority 1.00 × 3, 0.99 × 2 and minority 0.11, 0.09, 0.03, 0.02 × 2.", "The electrons with a U may settle in several states, and this is the lowest that a search found in this cell."]}, "run_times": {"relaxation_and_ground_state": ["The learned potential PET-OMat, first guess at the structure, which DFT may not use (18 atoms): 11 s on 4 vCPUs (Intel Xeon).", "r²SCAN+U+rVV10 single point, 26 runs (spin-polarised): from 5 s (18 atoms, 12 k-points, light settings) to 34 s (18 atoms, 36 k-points, light settings) on 16 vCPUs, summing to 7.4 min.", "r²SCAN+U+rVV10 single point, 7 runs (18 atoms, spin-polarised, light settings): from 23 s to 44 s (both of those: 12 k-points) on 4 vCPUs (Intel Xeon), summing to 3.8 min.", "r²SCAN+U+rVV10 search for the lowest filling of the orbitals (18 atoms, 4 k-points, spin-polarised, light settings): 4.5 min on 4 vCPUs (Intel Xeon).", "r²SCAN+U+rVV10 search for the lowest filling of the orbitals (36 atoms, 4 k-points, spin-polarised, light settings): 38 s on 16 vCPUs (Intel Xeon).", "r²SCAN+U+rVV10 relaxation, 9 runs (spin-polarised): from 24 s (18 atoms, 24 k-points, 4 steps) to 85 s (18 atoms, 18 k-points, 14 steps) on 16 vCPUs, summing to 6.0 min.", "r²SCAN+U+rVV10 single point with band energies, 3 runs (18 atoms, 90 k-points, spin-polarised): from 23 s (bands at 81 k-points) to 48 s (bands at 58 k-points) on 16 vCPUs, summing to 1.8 min.", "Together these used 4.8 vCPU-hours."]}}